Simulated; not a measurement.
{"formula": "BaCo2SbF8", "space_group": "P-1", "property": "electric field gradients and quadrupole couplings", "method": {"name": "r²SCAN+U (U = 2.3 eV on Co)", "program": "dft", "known_error": "In our tests on 74 crystals, none a known magnet or with a U, 83 quadrupole couplings lay typically 10% from the measured ones, but small ones can be far off, and in four salts with nearly degenerate d orbitals Fe's Mössbauer splittings were mostly 1.6 to 3 times too large."}, "notes": ["The gradients are for atoms at rest. Vzz is the tensor's principal value of largest size. A coupling is the size of eQVzz/h, for the isotope's tabulated quadrupole moment Q (Stone, IAEA, INDC(NDS)-0833, 2021). A site's number counts its element's sites in the structure's order.", "Spin–orbit coupling is left out, which can move the gradients at and beside Sb. In our tests it moved some heavy elements' by next to nothing, and Bi's in Bi₂Se₃ by over half.", "The gradients are those of the magnetic state, whose order, uneven filling of the orbitals or slight distortion can give a site a gradient or an asymmetry that the structure's symmetry forbids. Where it makes a site's atoms differ, the largest is given. An NQR line leaves out the hyperfine field of that order, which would split it.", "The remaining notes are on the crystal's structure and ground state.", "r²SCAN+U can choose the wrong magnetic order, or give one to a crystal that really has none."], "caution": "Some of these results are doubtful; see the notes after them.", "values": {"sites": {"Ba": {"Vzz_1e21_V_per_m2": 13.5, "asymmetry": 0.92, "isotope": "137Ba", "quadrupole_coupling_size_MHz": 77.3, "highest_NQR_line_MHz": 43.7}, "Co": {"Vzz_1e21_V_per_m2": 4.43, "asymmetry": 0.71, "isotope": "59Co", "quadrupole_coupling_size_MHz": 45.0, "highest_NQR_line_MHz": 9.13}, "Sb": {"Vzz_1e21_V_per_m2": -6.2, "asymmetry": 0.42, "Vzz_axis": "at 21° to its shortest bond (to F)", "isotope": "121Sb", "quadrupole_coupling_size_MHz": 81.3, "highest_NQR_line_MHz": 23.6}, "F1": {"Vzz_1e21_V_per_m2": 5.5, "asymmetry": 0.62}, "F2": {"Vzz_1e21_V_per_m2": -5.19, "asymmetry": 0.93}, "F3": {"Vzz_1e21_V_per_m2": 4.53, "asymmetry": 0.8}, "F4": {"Vzz_1e21_V_per_m2": 5.17, "asymmetry": 0.09}}}, "structure": {"cell": {"a": 4.308, "b": 5.279, "c": 8.239, "alpha": 95.67, "beta": 91.18, "gamma": 94.92}, "sites": [["Ba", "1a", 0, 0, 0], ["Co", "2i", 0.4818, 0.534, 0.7033], ["Sb", "1b", 0, 0, 0.5], ["F", "2i", 0.0897, 0.2598, 0.3078], ["F", "2i", 0.134, 0.25, 0.7296], ["F", "2i", 0.4064, 0.7393, 0.4912], ["F", "2i", 0.4575, 0.736, 0.92]], "relaxed_in": "r²SCAN+U (U = 2.3 eV on Co)", "starting_structure": "a calculated one from the Alexandria database"}, "ground_state": {"method": "r²SCAN+U", "program": "dft", "energy_above_hull_meV_per_atom": 307, "magnetic_order": "ferromagnetic", "kind_of_order_is_decided_in_this_method": false}, "notes_on_the_results": {"notes": ["By Löwdin's projections, Sb's p orbital along the axis of Vzz holds 0.45 electrons, and the two across it 0.45 each on average. These counts move charge from anions to cations, so they compare only between sites with like neighbours, and to about 0.03 electron. In our tests an imbalance of under 0.2 electron followed the gradient poorly.", "At Ba, Co, F1, F2, F3 and F4, a coarser mesh of k-points may change the gradient by up to a quarter, or by 0.04 × 10²¹ V/m² where it is small.", "Where the asymmetry is near 1, Vzz's sign and axis say little.", "The remaining notes are on the crystal's structure and ground state.", "Started from a learned potential's guess instead, DFT relaxes the crystal into another form, with space group P-1 and 16.24 Å³ per atom, which is 61 meV per atom lower, and which the energy above the hull doesn't count.", "The magnetic order is undecided, since the lowest states are too close to rank with confidence.", "The electrons with a U may settle in several states, and this is the lowest that a search found in this cell.", "The ground state's Fermi level lies about 0.1 eV above a gap of about 2.0 eV, with 1 electron between them for every 12 atoms.", "The crystal comes out as a metal with its U, which suits insulators: a U favours moments, and an order of charges or orbitals that would open a gap can be missed."]}, "run_times": {"this_property": ["r²SCAN+U single point with electric field gradients, 2 runs (12 atoms, spin-polarised): 88 s (480 k-points) and 3.5 min (1,080 k-points) on 16 vCPUs (AMD EPYC).", "r²SCAN+U single point (12 atoms, 560 k-points, spin-polarised): 3.2 min on 16 vCPUs (AMD EPYC).", "Together these used 2.2 vCPU-hours."]}}